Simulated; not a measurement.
{"conductor": "Ir (fcc)", "boundary": "Σ59 (553)[1-10] symmetric tilt boundary", "disorientation_deg": 46.0, "series": ["The resistance of grain boundaries in Ir (fcc): symmetric tilt about [1-10]", "The resistance of the Σ59 (553)[1-10] symmetric tilt boundary in cubic conductors"], "method": "Landauer transmission at zero bias between two semi-infinite perfect crystals, from plane-wave PAW DFT in our DFT code, in r²SCAN, PBEsol, LAK (the meta-GGA of Lebeda, Aschebrock and Kümmel) and PBEsol+SOC (with spin–orbit coupling), all on one structure. The junction's potential comes from a slab of 96 atoms, with about 15 Å or more of each crystal, k-points that span 38 Å or more, a Gaussian smearing of 0.1 eV and no search for lower electronic states. The program then solved that slab again with Fermi–Dirac occupations at 300 K, on k-points that it chose for an error of 1% in the resistance (406 inequivalent ones in r²SCAN, where the table of runs counts the first run's). Each crystal's potential comes from a bulk run of its own. The plane waves fade out smoothly around 570 eV in r²SCAN, 330 eV in PBEsol, 570 eV in LAK and 330 eV in PBEsol+SOC. The conductance per area, G, is averaged over the electrons' energies at 300 K, with the atoms at rest, and is summed over 511 inequivalent k-points in r²SCAN, which the program refined. With G₁ and G₂ the perfect crystals' ballistic conductances, the specific resistance is 1/G − (1/G₁ + 1/G₂)/2, a formula that takes the arriving electrons' directions to be randomised. 1 fΩ m² is 10⁻¹⁵ Ω m².", "structure_found_by": "The clean boundary is flat, ordered and at 0 K. 1,095 trials on interatomic potentials, ranked by the learned potential PET-MAD, proposed its forms. r²SCAN relaxed the best in a periodic bicrystal, whose boundaries are about 12 Å apart, and this is the lowest that ended soundly, or the simplest that ties with it. It was then set between two perfect crystals at r²SCAN's lattice, which were held at the offset of that bicrystal's grains, and r²SCAN relaxed the 18 Å between them again, in a slab with about 7 Å or more of each.", "tests": "On 15 ordered grain boundaries in 11 conductors, 25 Å of each crystal in the slab changed the resistance by at most 0.5%. Relaxing a region about 10 Å thicker around each of those boundaries changed its resistance by at most 2%. As a second code, SIESTA with TBtrans repeated 200 of our smaller ordered boundaries in PBEsol, on the same structures and by the same formula. Of those, 95 had a guest, and 183 were drawn at random. It gave no result on 2 more. Our DFT code's whole resistance differed from SIESTA's by a median 1.3%, and by at most 20%.", "lab_check": "This method missed its lab check. As a share of what measured polycrystals show for each boundary crossed, which is itself uncertain by up to twofold, the median resistance of clean coincidence boundaries was about 90% in Al, 20% in Cu and 20% in Ni. Against less certain measurements it was about 50% in Au and 80% in Mo. Aluminium's coherent twin resisted 9 times as much as in its one measurement, in each of two programs. Earlier studies by this method missed too, as real boundaries in bulk metals resisted more than the calculated ones.", "results": {"r²SCAN": {"specific_resistance_fOhm_m2": 0.557, "conductance_per_fOhm_m2": 0.93, "perfect_crystal's_ballistic_conductance_per_fOhm_m2": 1.93, "percent_of_channels_reflected": 51.8, "program's_estimate_of_the_k_sum's_error_in_the_conductance_percent": 0.7}, "PBEsol": {"specific_resistance_fOhm_m2": 0.545, "conductance_per_fOhm_m2": 0.9452, "perfect_crystal's_ballistic_conductance_per_fOhm_m2": 1.95, "percent_of_channels_reflected": 51.5, "program's_estimate_of_the_k_sum's_error_in_the_conductance_percent": 0.7}, "LAK": {"specific_resistance_fOhm_m2": 0.586, "conductance_per_fOhm_m2": 0.8991, "perfect_crystal's_ballistic_conductance_per_fOhm_m2": 1.9, "percent_of_channels_reflected": 52.7, "program's_estimate_of_the_k_sum's_error_in_the_conductance_percent": 0.7}, "PBEsol+SOC": {"specific_resistance_fOhm_m2": 0.592, "conductance_per_fOhm_m2": 0.8837, "perfect_crystal's_ballistic_conductance_per_fOhm_m2": 1.85, "percent_of_channels_reflected": 52.3, "program's_estimate_of_the_k_sum's_error_in_the_conductance_percent": 0.9}}, "range_across_methods_as_percent_of_their_mean": 8.2, "resistivity_that_one_such_boundary_across_a_line_every_10_nm_would_add_uOhm_cm": {"r²SCAN": 5.57, "PBEsol": 5.45, "LAK": 5.86, "PBEsol+SOC": 5.92}, "copper_calculated_likewise": {"boundary": "Σ59 (553)[1-10] symmetric tilt boundary", "specific_resistance_fOhm_m2": {"r²SCAN": 0.211, "PBEsol": 0.21, "LAK": 0.215}, "this_boundary's_over_that": {"r²SCAN": 2.6, "PBEsol": 2.6, "LAK": 2.7}}, "the_boundary": {"about": "In r²SCAN, for the clean boundary in the periodic bicrystal. A bond joins atoms within 3.28 Å. An atom is disturbed if its neighbours lie, as a root mean square, over a tenth of the shortest bond from their places in either grain.", "lattice_constants_A": [3.845, 3.845, 3.845], "energy_J_m2": 1.549, "excess_volume_A3_per_A2": 0.3, "repeat's_area_A2": 28.4, "the_boundary's_plane_is": "no mirror or glide plane", "disturbed_atoms_per_nm2": 35.2, "net_bonds_missing_per_nm2": 17.6, "shortest_distances_A": {"bicrystal": {"Ir–Ir": 2.52}, "bulk": {"Ir–Ir": 2.72}}}, "its_electrons": {"method": "r²SCAN", "percent_reflected_at_0.15_eV_below_the_Fermi_level_at_it_and_0.15_eV_above": [52, 52, 52], "least_and_most_Bader_charge_e": {"between_the_crystals": {"Ir": [-0.04, 0.03]}, "in_the_lower_crystal": {"Ir": -0.01}}}, "structure": {"repeat_in_the_plane_A": [[2.7188, 0.0, 0.0], [1.3594, 10.4418, 0.0]], "lower_crystal": {"fills_the_heights_below_A": 3.182, "vectors_A": [[-2.7188, 0.0, 0.0], [1.3594, -10.4418, 0.0], [-1.3594, 2.3007, 0.5006]], "atoms_A": [["Ir", 3.399, 6.19, 5.935]]}, "atoms_between_A": [["Ir", 0.68, 5.124, 3.421], ["Ir", 2.039, 7.425, 3.937], ["Ir", 3.399, 9.726, 4.433], ["Ir", 0.68, 1.603, 4.938], ["Ir", 2.039, 3.902, 5.441], ["Ir", 3.399, 6.186, 5.926], ["Ir", 2.039, 8.476, 6.45], ["Ir", 2.039, 0.352, 6.907], ["Ir", 0.68, 2.66, 7.44], ["Ir", 2.039, 4.966, 7.966], ["Ir", 3.399, 7.224, 8.45], ["Ir", 2.039, 9.582, 8.891], ["Ir", 2.039, 1.429, 9.418], ["Ir", 0.68, 3.733, 9.966], ["Ir", 2.039, 5.964, 10.58], ["Ir", 3.399, 8.312, 10.809], ["Ir", 0.68, 0.246, 11.417], ["Ir", 2.039, 2.445, 11.885], ["Ir", 2.039, 8.646, 12.969], ["Ir", 3.399, 6.305, 13.031], ["Ir", 2.039, 4.132, 13.753], ["Ir", 0.68, 1.695, 14.104], ["Ir", 3.399, 9.93, 14.823], ["Ir", 2.039, 7.573, 15.277], ["Ir", 3.399, 5.306, 15.736], ["Ir", 2.039, 2.992, 16.196], ["Ir", 0.68, 0.734, 16.763], ["Ir", 3.399, 8.833, 17.257], ["Ir", 2.039, 6.535, 17.772], ["Ir", 0.68, 4.241, 18.213], ["Ir", 2.039, 1.958, 18.747], ["Ir", 2.039, 10.093, 19.242], ["Ir", 3.399, 7.79, 19.744], ["Ir", 2.039, 5.48, 20.255], ["Ir", 0.68, 3.189, 20.738], ["Ir", 2.039, 0.887, 21.251]], "upper_crystal": {"fills_the_heights_above_A": 21.498, "vectors_A": [[2.7188, 0.0, 0.0], [-1.3594, 10.4418, 0.0], [1.3594, -2.3007, 0.5006]], "atoms_A": [["Ir", 0.68, 4.252, 18.245]]}}, "run_times": ["r²SCAN relaxation between two leads, in our DFT code (64 atoms): 15 s on one H200.", "r²SCAN transmission in our DFT code (96 atoms): 2,134 s on one H100.", "PBEsol transmission in our DFT code (96 atoms): 279 s on one H200.", "LAK transmission in our DFT code (96 atoms): 1,131 s on one H200.", "PBEsol+SOC transmission in our DFT code (96 atoms): 6,682 s on one H200."]}